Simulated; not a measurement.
{"formula": "KAgHfCl6", "space_group": "P-31c", "property": "electric field gradients and quadrupole couplings", "method": {"name": "r²SCAN+rVV10", "program": "dft", "known_error": "In our tests on 74 crystals, 83 quadrupole couplings of various elements lay typically 10% from the measured ones, and within 25% four times in five, though small ones can be far off."}, "notes": ["The gradients are for atoms at rest. Vzz is the tensor's principal value of largest size. A coupling is the size of eQVzz/h, for the isotope's tabulated quadrupole moment Q (Stone, IAEA, INDC(NDS)-0833, 2021).", "Spin–orbit coupling is left out, which can move the gradients at and beside Hf. In our tests it moved some heavy elements' by next to nothing, and Bi's in Bi₂Se₃ by over half.", "The remaining notes are on the crystal's structure and ground state.", "r²SCAN+rVV10 puts Cu's and Ag's filled d levels too high, so such a compound's gap is typically 1 to 2 eV too narrow, and can close."], "values": {"sites": {"K": {"Vzz_1e21_V_per_m2": -0.047, "asymmetry": 0.0, "isotope": "39K", "quadrupole_coupling_size_MHz": 0.069, "highest_NQR_line_MHz": 0.034}, "Ag": {"Vzz_1e21_V_per_m2": 1.66, "asymmetry": 0.0}, "Hf": {"Vzz_1e21_V_per_m2": -1.32, "asymmetry": 0.0, "isotope": "177Hf", "quadrupole_coupling_size_MHz": 108, "highest_NQR_line_MHz": 23.1}, "Cl": {"Vzz_1e21_V_per_m2": 5.79, "asymmetry": 0.69, "Vzz_axis": "towards a neighbouring Hf", "isotope": "35Cl", "quadrupole_coupling_size_MHz": 11.4, "highest_NQR_line_MHz": 6.16}}}, "structure": {"cell": {"a": 6.834, "c": 12.708}, "sites": [["K", "2b", 0, 0, 0], ["Ag", "2c", "1/3", "2/3", 0.25], ["Hf", "2d", "2/3", "1/3", 0.25], ["Cl", "12i", 0.0316, 0.3847, 0.6373]], "relaxed_in": "r²SCAN+rVV10", "starting_structure": "a calculated one from the Alexandria database"}, "ground_state": {"method": "r²SCAN+rVV10", "program": "dft", "energy_above_hull_meV_per_atom": 31, "magnetic_order": "none"}, "notes_on_the_results": {"notes": ["By Löwdin's projections, Cl's p orbital along the axis of Vzz holds 1.76 electrons, and the two across it 1.87 each on average. These counts move charge from anions to cations, so they compare only between sites with like neighbours, and to about 0.03 electron. In our tests an imbalance of under 0.2 electron followed the gradient poorly."]}, "run_times": {"this_property": ["r²SCAN+rVV10 single point with electric field gradients (18 atoms, 75 k-points): 14 s on 4 vCPUs (AMD EPYC).", "r²SCAN+rVV10 single point (18 atoms, 75 k-points): 47 s on 4 vCPUs (Intel Xeon).", "Together these used 4.1 vCPU-minutes."]}}